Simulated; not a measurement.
{"formula": "C6H6AgNO4", "space_group": "P2_1/c", "property": "effective masses", "method": {"name": "r²SCAN+rVV10 without spin–orbit coupling or phonons, as the bare bands' conductivity masses, averaged over each edge's carriers at 300 K", "program": "The DFT code and BoltzTraP2 26.3.1", "known_error": "We have no test on bands as narrow as its holes', whose masses depend strongly on the functional, and whose real carriers often hop as small polarons, while in our tests the electrons' masses of 12 semiconductors were 8% off HSE06's."}, "notes": ["A carrier's mass is the harmonic mean over directions.", "The distance to the next band is the least at one k-point, among the states within 0.1 eV of the edge.", "A density-of-states mass gives the effective density of states at 300 K, and can lie under the conductivity mass where a band isn't parabolic.", "Values are capped at 50 mₑ. A heavier mass is only rough, and the interpolation's noise can make it far too light.", "Coordinates of k are in the reciprocal axes of the conventional cell.", "The remaining notes are on the crystal's structure and ground state.", "r²SCAN+rVV10 puts Cu's and Ag's filled d levels too high, so such a compound's gap is typically 0.6 to 1.1 eV too narrow, and can close."], "caution": "The crystal's structure or ground state is in some doubt; see the notes after the results.", "values": {"electron_mass_mₑ": 1.5, "electron_masses_by_direction_mₑ": {"along b": 1.0, "at 10° from c": 1.5, "at 10° from the normal to the bc plane": 3.2}, "electron_density_of_states_mass_mₑ": 1.5, "effective_density_of_conduction_states_at_300_K_per_cm3": 4.8e+19, "conduction_bottom_at": "zone-boundary point k = (0.5, 0, 0)", "distance_to_the_next_conduction_band_eV": 0.08, "hole_mass_mₑ": 20, "hole_masses_by_direction_mₑ": {"along b": 10, "at 15° from [10−1]": 19, "at 32° from the normal to the bc plane": "over 50"}, "hole_density_of_states_mass_mₑ": 16, "effective_density_of_valence_states_at_300_K_per_cm3": 1.6e+21, "valence_top_at": "near k = (0.28, 0, −0.5)", "distance_to_the_next_valence_band_eV": 0.0}, "structure": {"cell": {"a": 3.455, "b": 17.269, "c": 11.396, "beta": 93}, "sites": [["Ag", "4e", 0.1899, 0.0294, 0.4075], ["C", "4e", 0.1549, 0.708, 0.4484], ["C", "4e", 0.1487, 0.647, 0.9229], ["C", "4e", 0.2266, 0.635, 0.4065], ["C", "4e", 0.2344, 0.7269, 0.8817], ["C", "4e", 0.3951, 0.7379, 0.7733], ["C", "4e", 0.4621, 0.6884, 0.2336], ["O", "4e", 0.0139, 0.141, 0.481], ["O", "4e", 0.1691, 0.0824, 0.867], ["O", "4e", 0.2468, 0.5923, 0.8576], ["O", "4e", 0.4386, 0.5561, 0.2602], ["N", "4e", 0.3749, 0.6259, 0.2994], ["H", "4e", 0.0299, 0.7131, 0.5331], ["H", "4e", 0.021, 0.5887, 0.698], ["H", "4e", 0.1671, 0.5826, 0.4542], ["H", "4e", 0.3071, 0.0363, 0.8432], ["H", "4e", 0.4128, 0.1754, 0.3491], ["H", "4e", 0.4741, 0.6888, 0.7201]], "relaxed_in": "r²SCAN+rVV10", "starting_structure": "a measured one from the Crystallography Open Database"}, "ground_state": {"method": "r²SCAN+rVV10", "program": "dft", "energy_above_hull_meV_per_atom": 301, "magnetic_order": "none"}, "notes_on_the_results": {"notes": ["The valence band comes within 0.02 eV of its top at the zone-boundary point k = (0.5, 0, 0) too.", "Holes, whose edge lies at a point near k = (0.28, 0, −0.5): 10.5 mₑ along b, 18.7 at 15° from [10−1] and 240 at 32° from the normal to the bc plane, with a harmonic mean of 19.6. Their band comes within 0.02 eV of that edge at the zone-boundary point k = (0.5, 0, 0), where the gap counts as direct. Their density-of-states mass, with all bands and valleys, is 16.1 mₑ. At the edge's own wavevector, the next band lies 0.07 eV lower. Among the states within 0.1 eV of the edge, that vertical distance falls to zero.", "The interpolation failed our checks on a uniform k-mesh of 84 points, so these masses are from one of 208, with any finer points near the band edges.", "The remaining notes are on the crystal's structure and ground state.", "Its volume ends 6% smaller than in the measured structure from which it began.", "The crystal's strongest bonds, judged by their lengths, formed layers before its relaxation, and now form a three-dimensional network."]}, "run_times": {"this_property": ["r²SCAN+rVV10 single point with band energies, 15 runs (72 atoms, 16 k-points): from 9 s (bands at 1 k-point) to 2.2 min (bands at 639 k-points) on 16 vCPUs (AMD EPYC), summing to 18 min.", "BoltzTraP2, band interpolation and Boltzmann transport (72 atoms, 8 bands, 625 irreducible k-points): 17 s on 4 vCPUs (AMD EPYC).", "BoltzTraP2, band interpolation and Boltzmann transport (72 atoms, 8 bands, 1,899 irreducible k-points): 71 s on 32 vCPUs (AMD EPYC).", "Together these used 5.3 vCPU-hours."]}}